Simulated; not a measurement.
{"series": "The ions of WClX, in the gas", "what_changes": "the ligand X", "about": "These values are gathered from the members' own records, and the series may have further members that aren't given here. A pair of members is compared in the methods that have both. The methods disagree on it if two put it in opposite orders, each by more than any stated margin, and it's otherwise too close to tell if one is within that margin. Signs are counted likewise. A percentage is null where the mean size is within the margin. Agreement between methods doesn't show that they're right.", "quantities": [{"quantity": "the vertical ionisation energy, in eV", "methods_and_checks": ["Single points in PySCF, in a triple-zeta basis with diffuse functions (quadruple zeta for CCSD(T)), on ωB97X-D3(BJ) structures, with a shared spin–orbit shift and, unless the value is vertical, zero-point energy. A member may never have been made. The check that follows covers only the members that are marked as within it. On 24 measured vertical ionisation energies of transition metals' compounds (d⁰ and d¹⁰ halides and oxides, metallocenes and two carbonyls), ωB97M-V is off by a mean of 0.22 eV (2.3%), which passes the limit of 5% that was set beforehand, as do its trends."], "members": [{"member": "WHCl (X = H)", "ωB97M-V": 8.37, "PBE0-D3(BJ)": 8.41, "r²SCAN-D4": 8.37, "B2GP-PLYP-D3(BJ)": 8.3, "CCSD(T)": 8.34}, {"member": "WFCl (X = F)", "note": "The methods disagree on the spin of WFCl: the quintet is lower in PBE0-D3(BJ) and r²SCAN-D4, by up to 0.44 eV. The relaxed WFCl is taken as the triplet in every method. The methods disagree on the spin of WFCl: the singlet is lower in r²SCAN-D4, by up to 0.13 eV. The relaxed WFCl is taken as the triplet in every method. Its own record has more doubts.", "ωB97M-V": 8.61, "PBE0-D3(BJ)": 8.18, "r²SCAN-D4": 7.92, "B2GP-PLYP-D3(BJ)": 8.38, "CCSD(T)": 8.34}, {"member": "WCl2 (X = Cl)", "note": "The triplet of WCl2 lies too close to its quintet to be sure of its spin.", "ωB97M-V": 8.3, "PBE0-D3(BJ)": 8.29, "r²SCAN-D4": 8.16, "B2GP-PLYP-D3(BJ)": 8.17, "CCSD(T)": 8.21}, {"member": "WClBr (X = Br)", "note": "The triplet of WClBr lies too close to its quintet to be sure of its spin.", "ωB97M-V": 8.23, "PBE0-D3(BJ)": 8.18, "r²SCAN-D4": 8.05, "B2GP-PLYP-D3(BJ)": 8.05, "CCSD(T)": 8.11}, {"member": "WCl(NH2) (X = NH2, amido)", "note": "The triplet of WCl(NH2) lies too close to its quintet to be sure of its spin.", "ωB97M-V": 7.85, "PBE0-D3(BJ)": 7.88, "r²SCAN-D4": 7.77, "B2GP-PLYP-D3(BJ)": 7.78, "CCSD(T)": 7.83}, {"member": "WCl(OH) (X = OH, hydroxo)", "note": "The methods disagree on the spin of WCl(OH): the quintet is lower in PBE0-D3(BJ) and r²SCAN-D4, by up to 0.24 eV. The relaxed WCl(OH) is taken as the triplet in every method. The methods disagree on the spin of WCl(OH): the singlet is lower in r²SCAN-D4, by up to 0.13 eV. The relaxed WCl(OH) is taken as the triplet in every method.", "ωB97M-V": 7.79, "PBE0-D3(BJ)": 7.36, "r²SCAN-D4": 7.12, "B2GP-PLYP-D3(BJ)": 7.56, "CCSD(T)": 7.53}], "agreement": {"margin": 0.05, "all methods": {"on_each_member's_sign": {"agree": 6, "disagree": 0}, "on_each_pair's_order": {"agree": 12, "disagree": 3}}, "PBE0-D3(BJ) against ωB97M-V": {"on_each_member's_sign": {"agree": 6, "disagree": 0}, "on_each_pair's_order": {"agree": 12, "disagree": 2, "too_close_to_tell": 1}, "mean_difference": -0.142, "mean_absolute_difference_as_percent_of_the_mean_size": 2.0, "mean_absolute_difference_in_changes_between_members_as_percent_of_their_mean_size": 65.8}, "r²SCAN-D4 against ωB97M-V": {"on_each_member's_sign": {"agree": 6, "disagree": 0}, "on_each_pair's_order": {"agree": 12, "disagree": 3}, "mean_difference": -0.293, "mean_absolute_difference_as_percent_of_the_mean_size": 3.6, "mean_absolute_difference_in_changes_between_members_as_percent_of_their_mean_size": 91.8}, "B2GP-PLYP-D3(BJ) against ωB97M-V": {"on_each_member's_sign": {"agree": 6, "disagree": 0}, "on_each_pair's_order": {"agree": 15, "disagree": 0}, "mean_difference": -0.152, "mean_absolute_difference_as_percent_of_the_mean_size": 1.9, "mean_absolute_difference_in_changes_between_members_as_percent_of_their_mean_size": 23.2}, "CCSD(T) against ωB97M-V": {"on_each_member's_sign": {"agree": 6, "disagree": 0}, "on_each_pair's_order": {"agree": 14, "disagree": 0, "too_close_to_tell": 1}, "mean_difference": -0.132, "mean_absolute_difference_as_percent_of_the_mean_size": 1.6, "mean_absolute_difference_in_changes_between_members_as_percent_of_their_mean_size": 34.4}}}, {"quantity": "the adiabatic ionisation energy, in eV", "methods_and_checks": ["Single points in PySCF, in a triple-zeta basis with diffuse functions (quadruple zeta for CCSD(T)), on ωB97X-D3(BJ) structures, with a shared spin–orbit shift and, unless the value is vertical, zero-point energy. A member may never have been made. Each ion has the lowest form that any start reached. Other isomers weren't searched for, and may lie lower. The check that follows covers only the members that are marked as within it. On 23 measured adiabatic ionisation energies of transition metals' compounds (small oxides, carbonyls, Cp compounds and three monofluorides), ωB97M-V is off by a mean of 0.22 eV (2.9%), which passes the limit of 5% that was set beforehand, as do its trends."], "members": [{"member": "WHCl (X = H)", "ωB97M-V": 8.17, "PBE0-D3(BJ)": 8.22, "r²SCAN-D4": 8.18, "B2GP-PLYP-D3(BJ)": 8.11, "CCSD(T)": 8.18}, {"member": "WFCl (X = F)", "note": "The methods disagree on the spin of WFCl: the quintet is lower in PBE0-D3(BJ) and r²SCAN-D4, by up to 0.44 eV. The relaxed WFCl is taken as the triplet in every method. The methods disagree on the spin of WFCl: the singlet is lower in r²SCAN-D4, by up to 0.13 eV. The relaxed WFCl is taken as the triplet in every method.", "ωB97M-V": 8.48, "PBE0-D3(BJ)": 8.06, "r²SCAN-D4": 7.82, "B2GP-PLYP-D3(BJ)": 8.29, "CCSD(T)": 8.27}, {"member": "WCl2 (X = Cl)", "note": "The triplet of WCl2 lies too close to its quintet to be sure of its spin.", "ωB97M-V": 8.04, "PBE0-D3(BJ)": 8.02, "r²SCAN-D4": 7.92, "B2GP-PLYP-D3(BJ)": 7.91, "CCSD(T)": 7.98}, {"member": "WClBr (X = Br)", "note": "The triplet of WClBr lies too close to its quintet to be sure of its spin.", "ωB97M-V": 7.99, "PBE0-D3(BJ)": 7.94, "r²SCAN-D4": 7.83, "B2GP-PLYP-D3(BJ)": 7.83, "CCSD(T)": 7.91}, {"member": "WCl(NH2) (X = NH2, amido)", "note": "The triplet of WCl(NH2) lies too close to its quintet to be sure of its spin.", "ωB97M-V": 7.28, "PBE0-D3(BJ)": 7.28, "r²SCAN-D4": 7.2, "B2GP-PLYP-D3(BJ)": 7.22, "CCSD(T)": 7.32}, {"member": "WCl(OH) (X = OH, hydroxo)", "note": "The methods disagree on the spin of WCl(OH): the quintet is lower in PBE0-D3(BJ) and r²SCAN-D4, by up to 0.24 eV. The relaxed WCl(OH) is taken as the triplet in every method. The methods disagree on the spin of WCl(OH): the singlet is lower in r²SCAN-D4, by up to 0.13 eV. The relaxed WCl(OH) is taken as the triplet in every method.", "ωB97M-V": 7.72, "PBE0-D3(BJ)": 7.3, "r²SCAN-D4": 7.06, "B2GP-PLYP-D3(BJ)": 7.52, "CCSD(T)": 7.5}], "agreement": {"margin": 0.05, "all methods": {"on_each_member's_sign": {"agree": 6, "disagree": 0}, "on_each_pair's_order": {"agree": 10, "disagree": 3, "too_close_to_tell": 2}}, "PBE0-D3(BJ) against ωB97M-V": {"on_each_member's_sign": {"agree": 6, "disagree": 0}, "on_each_pair's_order": {"agree": 11, "disagree": 1, "too_close_to_tell": 3}, "mean_difference": -0.143, "mean_absolute_difference_as_percent_of_the_mean_size": 2.0, "mean_absolute_difference_in_changes_between_members_as_percent_of_their_mean_size": 49.2}, "r²SCAN-D4 against ωB97M-V": {"on_each_member's_sign": {"agree": 6, "disagree": 0}, "on_each_pair's_order": {"agree": 10, "disagree": 3, "too_close_to_tell": 2}, "mean_difference": -0.278, "mean_absolute_difference_as_percent_of_the_mean_size": 3.5, "mean_absolute_difference_in_changes_between_members_as_percent_of_their_mean_size": 69.3}, "B2GP-PLYP-D3(BJ) against ωB97M-V": {"on_each_member's_sign": {"agree": 6, "disagree": 0}, "on_each_pair's_order": {"agree": 14, "disagree": 0, "too_close_to_tell": 1}, "mean_difference": -0.133, "mean_absolute_difference_as_percent_of_the_mean_size": 1.7, "mean_absolute_difference_in_changes_between_members_as_percent_of_their_mean_size": 15.1}, "CCSD(T) against ωB97M-V": {"on_each_member's_sign": {"agree": 6, "disagree": 0}, "on_each_pair's_order": {"agree": 14, "disagree": 0, "too_close_to_tell": 1}, "mean_difference": -0.0867, "mean_absolute_difference_as_percent_of_the_mean_size": 1.3, "mean_absolute_difference_in_changes_between_members_as_percent_of_their_mean_size": 26.8}}}, {"quantity": "the adiabatic electron affinity, in eV", "methods_and_checks": ["Single points in PySCF, in a triple-zeta basis with diffuse functions (quadruple zeta for CCSD(T)), on ωB97X-D3(BJ) structures, with a shared spin–orbit shift and, unless the value is vertical, zero-point energy. A member may never have been made. Each ion has the lowest form that any start reached. Other isomers weren't searched for, and may lie lower. The check that follows covers only the members that are marked as within it. On 36 measured adiabatic electron affinities of transition metals' compounds (mostly oxides and carbonyls, with only two halides), ωB97M-V is off by a mean of 0.20 eV (9.8%), which passes the limit of 12% that was set beforehand, as do its trends."], "members": [{"member": "WHCl (X = H)", "ωB97M-V": 1.36, "PBE0-D3(BJ)": 1.42, "r²SCAN-D4": 1.39, "B2GP-PLYP-D3(BJ)": 1.33, "CCSD(T)": 1.46}, {"member": "WFCl (X = F)", "note": "The methods disagree on the spin of WFCl: the quintet is lower in PBE0-D3(BJ) and r²SCAN-D4, by up to 0.44 eV. The relaxed WFCl is taken as the triplet in every method. The methods disagree on the spin of WFCl: the singlet is lower in r²SCAN-D4, by up to 0.13 eV. The relaxed WFCl is taken as the triplet in every method. Its own record has more doubts.", "ωB97M-V": 1.54, "PBE0-D3(BJ)": 1.63, "r²SCAN-D4": 1.65, "B2GP-PLYP-D3(BJ)": 1.54, "CCSD(T)": 1.65}, {"member": "WCl2 (X = Cl)", "note": "The methods disagree on the spin of WCl2⁻: the sextet is lower in PBE0-D3(BJ) and r²SCAN-D4, by up to 0.41 eV. The relaxed WCl2⁻ is taken as the quartet in every method. The triplet of WCl2 lies too close to its quintet to be sure of its spin.", "ωB97M-V": 2.15, "PBE0-D3(BJ)": 1.78, "r²SCAN-D4": 1.65, "B2GP-PLYP-D3(BJ)": 2.03, "CCSD(T)": 2.07}, {"member": "WClBr (X = Br)", "note": "With the spin–orbit shift, which the relaxation lacks, the relaxed WClBr⁻ is 0.06 eV higher than at the neutral's structure, so it may not be the lowest form. The triplet of WClBr lies too close to its quintet to be sure of its spin. Its own record has more doubts.", "ωB97M-V": 1.88, "PBE0-D3(BJ)": 1.94, "r²SCAN-D4": 1.89, "B2GP-PLYP-D3(BJ)": 1.85, "CCSD(T)": 1.97}, {"member": "WCl(NH2) (X = NH2, amido)", "note": "The triplet of WCl(NH2) lies too close to its quintet to be sure of its spin.", "ωB97M-V": 1.38, "PBE0-D3(BJ)": 1.05, "r²SCAN-D4": 0.93, "B2GP-PLYP-D3(BJ)": 1.29, "CCSD(T)": 1.35}, {"member": "WCl(OH) (X = OH, hydroxo)", "note": "The methods disagree on the spin of WCl(OH): the quintet is lower in PBE0-D3(BJ) and r²SCAN-D4, by up to 0.24 eV. The relaxed WCl(OH) is taken as the triplet in every method. The methods disagree on the spin of WCl(OH): the singlet is lower in r²SCAN-D4, by up to 0.13 eV. The relaxed WCl(OH) is taken as the triplet in every method.", "ωB97M-V": 1.13, "PBE0-D3(BJ)": 1.23, "r²SCAN-D4": 1.26, "B2GP-PLYP-D3(BJ)": 1.12, "CCSD(T)": 1.26}], "agreement": {"margin": 0.05, "all methods": {"on_each_member's_sign": {"agree": 6, "disagree": 0}, "on_each_pair's_order": {"agree": 11, "disagree": 2, "too_close_to_tell": 2}}, "PBE0-D3(BJ) against ωB97M-V": {"on_each_member's_sign": {"agree": 6, "disagree": 0}, "on_each_pair's_order": {"agree": 12, "disagree": 2, "too_close_to_tell": 1}, "mean_difference": -0.065, "mean_absolute_difference_as_percent_of_the_mean_size": 10.7, "mean_absolute_difference_in_changes_between_members_as_percent_of_their_mean_size": 52.9}, "r²SCAN-D4 against ωB97M-V": {"on_each_member's_sign": {"agree": 6, "disagree": 0}, "on_each_pair's_order": {"agree": 11, "disagree": 2, "too_close_to_tell": 2}, "mean_difference": -0.112, "mean_absolute_difference_as_percent_of_the_mean_size": 13.0, "mean_absolute_difference_in_changes_between_members_as_percent_of_their_mean_size": 71.1}, "B2GP-PLYP-D3(BJ) against ωB97M-V": {"on_each_member's_sign": {"agree": 6, "disagree": 0}, "on_each_pair's_order": {"agree": 14, "disagree": 0, "too_close_to_tell": 1}, "mean_difference": -0.0467, "mean_absolute_difference_as_percent_of_the_mean_size": 3.0, "mean_absolute_difference_in_changes_between_members_as_percent_of_their_mean_size": 12.3}, "CCSD(T) against ωB97M-V": {"on_each_member's_sign": {"agree": 6, "disagree": 0}, "on_each_pair's_order": {"agree": 14, "disagree": 0, "too_close_to_tell": 1}, "mean_difference": 0.0533, "mean_absolute_difference_as_percent_of_the_mean_size": 5.7, "mean_absolute_difference_in_changes_between_members_as_percent_of_their_mean_size": 21.7}}}, {"quantity": "the peak of the total cross section for ionisation by electrons, in Å²", "methods_and_checks": ["The binary-encounter-Bethe (BEB) model, on PySCF's Hartree–Fock orbitals with its threshold moved to DFT's ionisation energy, or on G₀W₀'s levels from ωB97X-D3(BJ). Both have core potentials beyond Ne. On 1 measured peak cross section of a transition metal's compound, BEB on Hartree–Fock's levels is off by 0.30 Å² (2.0%), but that is too few to judge."], "members": [{"member": "WHCl (X = H)", "BEB on Hartree–Fock's levels": 9.22, "BEB on G₀W₀'s levels": 10.5}, {"member": "WFCl (X = F)", "note": "The methods disagree on the spin of WFCl: the quintet is lower in PBE0-D3(BJ) and r²SCAN-D4, by up to 0.44 eV. The relaxed WFCl is taken as the triplet in every method. The methods disagree on the spin of WFCl: the singlet is lower in r²SCAN-D4, by up to 0.13 eV. The relaxed WFCl is taken as the triplet in every method.", "BEB on Hartree–Fock's levels": 8.47, "BEB on G₀W₀'s levels": 10.0}, {"member": "WCl2 (X = Cl)", "note": "The triplet of WCl2 lies too close to its quintet to be sure of its spin.", "BEB on Hartree–Fock's levels": 11.3, "BEB on G₀W₀'s levels": 13.0}, {"member": "WClBr (X = Br)", "note": "The triplet of WClBr lies too close to its quintet to be sure of its spin.", "BEB on Hartree–Fock's levels": 12.1, "BEB on G₀W₀'s levels": 13.9}, {"member": "WCl(NH2) (X = NH2, amido)", "note": "The triplet of WCl(NH2) lies too close to its quintet to be sure of its spin.", "BEB on Hartree–Fock's levels": 11.3, "BEB on G₀W₀'s levels": 13.0}, {"member": "WCl(OH) (X = OH, hydroxo)", "note": "The methods disagree on the spin of WCl(OH): the quintet is lower in PBE0-D3(BJ) and r²SCAN-D4, by up to 0.24 eV. The relaxed WCl(OH) is taken as the triplet in every method. The methods disagree on the spin of WCl(OH): the singlet is lower in r²SCAN-D4, by up to 0.13 eV. The relaxed WCl(OH) is taken as the triplet in every method.", "BEB on Hartree–Fock's levels": 9.88, "BEB on G₀W₀'s levels": 11.7}], "agreement": {"BEB on G₀W₀'s levels against BEB on Hartree–Fock's levels": {"on_each_member's_sign": {"agree": 6, "disagree": 0}, "on_each_pair's_order": {"agree": 14, "disagree": 0, "too_close_to_tell": 1}, "mean_difference": 1.64, "mean_absolute_difference_as_percent_of_the_mean_size": 15.8, "mean_absolute_difference_in_changes_between_members_as_percent_of_their_mean_size": 13.6}}}, {"quantity": "the mean static electronic polarisability, in Å³", "methods_and_checks": ["ωB97M-V without its VV10 term, in PySCF, with all electrons in x2c-TZVPPall and diffuse functions. The polarisability is the electronic part alone, from the dipole in small static fields. The check that follows covers only the members that are marked as within it. On 16 measured polarisabilities (of hydrides, halides, three metallocenes and OsO4), ωB97M-V is off by a mean of 0.31 Å³ (3.6%), which passes the limit of 6% that was set beforehand, as do its trends."], "members": [{"member": "WHCl (X = H)", "ωB97M-V": 9.67}, {"member": "WFCl (X = F)", "note": "The methods disagree on the spin of WFCl: the quintet is lower in PBE0-D3(BJ) and r²SCAN-D4, by up to 0.44 eV. The relaxed WFCl is taken as the triplet in every method. The methods disagree on the spin of WFCl: the singlet is lower in r²SCAN-D4, by up to 0.13 eV. The relaxed WFCl is taken as the triplet in every method.", "ωB97M-V": 9.14}, {"member": "WCl2 (X = Cl)", "note": "The triplet of WCl2 lies too close to its quintet to be sure of its spin.", "ωB97M-V": 10.9}, {"member": "WClBr (X = Br)", "note": "The triplet of WClBr lies too close to its quintet to be sure of its spin.", "ωB97M-V": 12.1}, {"member": "WCl(NH2) (X = NH2, amido)", "note": "The triplet of WCl(NH2) lies too close to its quintet to be sure of its spin.", "ωB97M-V": 10.7}, {"member": "WCl(OH) (X = OH, hydroxo)", "note": "The methods disagree on the spin of WCl(OH): the quintet is lower in PBE0-D3(BJ) and r²SCAN-D4, by up to 0.24 eV. The relaxed WCl(OH) is taken as the triplet in every method. The methods disagree on the spin of WCl(OH): the singlet is lower in r²SCAN-D4, by up to 0.13 eV. The relaxed WCl(OH) is taken as the triplet in every method.", "ωB97M-V": 10.2}]}]}